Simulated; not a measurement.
{"material": "amorphous SiO₂/largely crystalline HfO₂ with an oxide layer of 50% Na and 50% Nb", "family": "dipole layers between amorphous silica and largely crystalline hafnia", "design": {"dopant": "Na", "codopant": "Nb", "share": 50}, "added_cations_1e14_per_cm2": {"Na": 3.63, "Nb": 3.63}, "method": "Learned potentials made this structure. NEP89 quenched the two films, and PET-MAD relaxed them, and then, with every mass set to 25 u, melted the middle of the stack at 5000 K, held it at 3200 K for 4.5 ps, cooled it to 1400 K in 9 ps and then to 100 K, and relaxed it. r²SCAN at 500 eV (PAW, Γ point, dipole correction) then relaxed it for up to 12 steps, towards 0.12 eV/Å. Atoms tagged 0 stayed where the potentials put them, and those tagged 2 moved as one body. The undoped stacks' and crystalline oxides' values were calculated beforehand in the DFT code, with the same PAW files. A threshold shift is the vacuum step of a blank, which is the same stack with a layer of HfO₂, less this stack's.", "check_against_measurements": "This method missed its check: for six elements, differences between mean shifts were 0.32 V off, where 0.25 was allowed and predicting no change gives 0.44. That supports a large change's direction, and not its size. The other quantities are unchecked. No measured shift was compared for Na. No measured shift was compared for Nb.", "limits": "There is no silicon channel, gate metal or fixed charge, and the layer was put at the interface by hand. The potentials have no explicit long-range electrostatics. PET-MAD's energies favour large dipoles more than r²SCAN's do, so it probably exaggerates differences between layers. The slab's free faces can set its gap. The melt's height is fixed by an assumed volume for each oxide, which the added thickness mostly repeats.", "note": "This is one small glass. Its step scatters from glass to glass by 0.6 to 1.2 V, depending on the layer, so only the mean of many is a prediction. A state's shares are as the DFT code divides it among the atoms, and another division would give other shares.", "zero_of_the_shifts": "The blank only adds HfO₂ to HfO₂, which should shift nothing, yet its vacuum step lies 0.26 ± 0.05 V from that of the stack with no layer, for an unknown cause. So the zero of these shifts is unsure by about that much, and those from the blank were mostly more negative than the measured ones.", "threshold_shift_of_all_cells_V": {"mean": -1.181, "standard_error": 0.086, "cells": 126, "mean_from_the_stack_with_no_layer": -0.92}, "r2SCAN": {"vacuum_step_hafnia_less_silica_eV": 0.434, "slab_gap_eV": 3.661, "highest_filled_state_shares": {"O": 0.95, "Si": 0.0, "Hf": 0.05, "Na": 0.0, "Nb": 0.0}, "lowest_empty_state_shares": {"O": 0.32, "Si": 0.01, "Hf": 0.05, "Na": 0.01, "Nb": 0.6}, "threshold_shift_V": -1.23, "largest_force_left_eV_per_angstrom": 0.048, "dopants": {"Na": {"effective_coordination_number": 4.26, "oxygen_bond_angstrom": 2.411, "share_of_its_oxygens_on_Si": 0.14, "share_of_its_oxygens_on_Hf": 0.57}, "Nb": {"effective_coordination_number": 4.6, "oxygen_bond_angstrom": 1.914, "share_of_its_oxygens_on_Si": 0.0, "share_of_its_oxygens_on_Hf": 0.79}}, "Si_O_Si_bridges": 48, "oxygens_on_one_Si": 0, "O_O_bonds": 0}, "structure_from_the_learned_potentials": {"cell_angstrom": [10.5, 10.5, 29.0], "elements": "O Si O O Si O O O Si O O O Si Si O O Si O O Si Si Si O O O O O O O Si Si O O Si O Si Si O Si O O O O O O O Si O O Si O Si O Si O Si O O O Si O O O Si O O Si Si O O O O O O Hf O O Hf O Hf O Hf O O Hf O O O O O O Hf O O Hf Hf O O Hf O Hf O O O O O O Hf Hf Hf O Hf O Hf Hf O Hf O O O O Hf O O O Hf Hf O O Hf O O O Hf O O Hf O O O Hf O O O Na O Na O O Nb Nb Na O Nb O O O O O O Na O Nb O", "tags": "11101001111001111000000001101101110011010000100011111010011010010000101122212222121121212211212111112211211111222112112211221221122212111222122111111111111111111111", "positions_angstrom": [[0.611, 5.756, 12.342], [9.699, 9.437, 12.086], [5.974, 6.183, 9.15], [5.727, 4.44, 7.361], [4.101, 8.178, 11.718], [9.86, 3.636, 5.961], [4.069, 10.345, 7.699], [7.514, 7.874, 10.47], [0.692, 1.542, 11.871], [6.864, 3.904, 9.755], [5.603, 7.997, 12.409], [3.89, 1.062, 5.357], [5.192, 7.603, 6.145], [6.138, 1.182, 10.93], [0.942, 4.662, 10.008], [3.235, 5.724, 9.155], [1.632, 5.964, 9.274], [2.062, 2.992, 5.71], [9.553, 6.292, 6.119], [6.739, 4.906, 8.518], [4.602, 10.347, 6.154], [10.162, 10.208, 6.587], [0.714, 2.523, 7.897], [4.682, 3.587, 5.273], [3.867, 2.398, 7.616], [8.247, 8.974, 12.723], [2.215, 1.262, 12.358], [0.279, 1.008, 5.789], [8.954, 2.345, 9.262], [8.502, 8.649, 9.415], [3.622, 2.554, 5.996], [0.409, 8.41, 12.444], [4.836, 1.522, 11.853], [6.948, 8.7, 11.751], [6.201, 0.14, 6.322], [4.479, 6.776, 8.989], [1.315, 7.179, 11.918], [0.619, 1.374, 10.288], [4.22, 1.172, 8.641], [3.2, 0.978, 9.893], [7.399, 4.626, 5.385], [4.439, 8.884, 5.447], [8.222, 4.952, 7.832], [5.248, 6.187, 5.35], [5.682, 1.345, 9.366], [1.017, 6.368, 7.826], [5.783, 4.693, 5.768], [9.318, 7.638, 8.454], [1.348, 7.213, 10.292], [0.159, 4.47, 11.439], [3.61, 9.69, 11.868], [3.467, 0.737, 11.476], [10.145, 0.471, 12.535], [8.778, 4.847, 6.285], [6.483, 10.141, 11.211], [7.301, 9.563, 6.824], [8.658, 9.953, 6.046], [0.49, 3.1, 12.267], [2.91, 7.25, 12.392], [10.303, 7.266, 7.21], [7.428, 2.07, 11.367], [10.142, 0.188, 8.141], [4.367, 7.405, 7.515], [8.135, 3.167, 10.388], [7.586, 9.566, 8.427], [0.325, 8.695, 6.556], [10.347, 1.604, 8.908], [0.586, 2.57, 6.282], [9.068, 4.273, 11.131], [6.732, 8.081, 6.422], [9.472, 9.468, 10.46], [4.29, 7.882, 10.148], [8.751, 9.51, 21.713], [5.252, 6.787, 21.912], [1.753, 8.261, 23.298], [2.182, 9.65, 14.936], [3.494, 1.865, 23.722], [10.498, 0.425, 22.192], [5.245, 4.258, 21.715], [10.499, 5.674, 22.199], [7.001, 8.206, 19.869], [5.254, 8.26, 23.302], [1.908, 5.362, 18.098], [2.123, 2.794, 17.75], [7.0, 0.423, 22.199], [3.551, 5.34, 20.085], [6.998, 1.863, 23.727], [7.092, 2.86, 19.644], [0.002, 9.556, 23.665], [1.75, 6.786, 21.91], [5.104, 5.404, 18.04], [8.771, 4.098, 19.395], [1.748, 1.537, 21.906], [7.644, 5.025, 17.816], [8.746, 3.01, 23.303], [1.556, 9.541, 19.616], [3.473, 10.464, 19.988], [4.014, 1.313, 16.149], [7.172, 1.318, 18.142], [5.366, 2.777, 17.781], [1.746, 3.009, 23.299], [7.005, 9.556, 23.675], [0.257, 8.305, 17.024], [4.389, 3.408, 14.54], [3.501, 7.117, 23.722], [9.999, 4.922, 17.529], [3.676, 2.739, 19.738], [5.361, 4.028, 19.58], [0.16, 2.918, 17.184], [6.704, 6.804, 18.396], [10.498, 1.862, 23.723], [3.5, 5.674, 22.197], [8.751, 6.787, 21.911], [3.55, 1.353, 18.113], [1.995, 3.926, 19.595], [8.749, 1.54, 21.91], [0.305, 6.725, 18.494], [0.011, 8.182, 19.906], [3.504, 9.559, 23.673], [0.003, 7.114, 23.726], [0.126, 3.085, 19.339], [8.789, 9.224, 19.627], [5.257, 9.508, 21.717], [5.25, 1.536, 21.913], [6.939, 5.438, 20.102], [8.753, 8.26, 23.3], [6.999, 5.672, 22.2], [10.38, 5.501, 20.076], [4.799, 7.863, 18.688], [3.499, 0.423, 22.196], [6.989, 4.305, 23.676], [1.756, 9.508, 21.712], [8.393, 10.095, 17.811], [5.246, 3.011, 23.301], [8.769, 7.41, 18.275], [10.422, 0.16, 20.045], [5.398, 9.484, 19.68], [8.74, 4.26, 21.718], [7.003, 7.113, 23.727], [1.746, 4.258, 21.716], [8.67, 8.391, 16.401], [10.491, 4.305, 23.672], [3.495, 4.308, 23.673], [7.096, 0.226, 20.029], [4.291, 5.66, 14.587], [6.829, 4.159, 15.448], [8.898, 1.36, 14.846], [8.797, 6.563, 15.404], [6.851, 1.378, 15.953], [5.44, 2.65, 15.816], [0.884, 9.962, 16.06], [4.688, 9.19, 16.22], [5.344, 0.177, 18.101], [3.491, 6.524, 18.015], [3.532, 6.959, 16.293], [9.712, 3.599, 15.394], [0.574, 1.364, 15.932], [6.732, 7.918, 16.688], [8.758, 2.523, 17.768], [9.636, 9.683, 15.188], [2.548, 1.918, 14.613], [1.984, 10.445, 17.808], [8.478, 4.853, 16.045], [2.183, 7.747, 18.848]]}, "structure_after_r2SCAN": {"cell_angstrom": [10.5, 10.5, 29.0], "elements": "O Si O O Si O O O Si O O O Si Si O O Si O O Si Si Si O O O O O O O Si Si O O Si O Si Si O Si O O O O O O O Si O O Si O Si O Si O Si O O O Si O O O Si O O Si Si O O O O O O Hf O O Hf O Hf O Hf O O Hf O O O O O O Hf O O Hf Hf O O Hf O Hf O O O O O O Hf Hf Hf O Hf O Hf Hf O Hf O O O O Hf O O O Hf Hf O O Hf O O O Hf O O Hf O O O Hf O O O Na O Na O O Nb Nb Na O Nb O O O O O O Na O Nb O", "tags": "11101001111001111000000001101101110011010000100011111010011010010000101122212222121121212211212111112211211111222112112211221221122212111222122111111111111111111111", "positions_angstrom": [[0.576, 5.789, 12.307], [9.7, 9.466, 12.102], [5.979, 6.188, 9.13], [5.727, 4.44, 7.361], [4.098, 8.175, 11.717], [9.86, 3.636, 5.961], [4.069, 10.345, 7.699], [7.521, 7.863, 10.468], [0.711, 1.566, 11.851], [6.863, 3.901, 9.746], [5.607, 8.01, 12.4], [3.89, 1.062, 5.357], [5.192, 7.603, 6.145], [6.143, 1.176, 10.913], [0.935, 4.671, 9.988], [3.236, 5.725, 9.144], [1.632, 5.974, 9.277], [2.062, 2.992, 5.71], [9.553, 6.292, 6.119], [6.739, 4.906, 8.518], [4.602, 10.347, 6.154], [10.162, 10.208, 6.587], [0.714, 2.523, 7.897], [4.682, 3.587, 5.273], [3.867, 2.398, 7.616], [8.241, 8.992, 12.719], [2.231, 1.286, 12.337], [0.279, 1.008, 5.789], [8.954, 2.347, 9.248], [8.507, 8.652, 9.425], [3.622, 2.554, 5.996], [0.42, 8.446, 12.41], [4.846, 1.519, 11.838], [6.95, 8.705, 11.74], [6.201, 0.14, 6.322], [4.479, 6.776, 8.989], [1.309, 7.2, 11.901], [0.642, 1.382, 10.266], [4.22, 1.172, 8.641], [3.201, 0.991, 9.882], [7.399, 4.626, 5.385], [4.439, 8.884, 5.447], [8.222, 4.952, 7.832], [5.248, 6.187, 5.35], [5.686, 1.351, 9.345], [1.017, 6.368, 7.826], [5.783, 4.693, 5.768], [9.318, 7.638, 8.454], [1.338, 7.23, 10.269], [0.154, 4.492, 11.423], [3.616, 9.692, 11.816], [3.473, 0.738, 11.465], [10.135, 0.517, 12.486], [8.778, 4.847, 6.285], [6.489, 10.134, 11.162], [7.301, 9.563, 6.824], [8.658, 9.953, 6.046], [0.511, 3.124, 12.226], [2.894, 7.266, 12.35], [10.303, 7.266, 7.21], [7.432, 2.061, 11.346], [10.142, 0.188, 8.141], [4.367, 7.405, 7.515], [8.135, 3.167, 10.383], [7.586, 9.566, 8.427], [0.325, 8.695, 6.556], [10.347, 1.604, 8.908], [0.586, 2.57, 6.282], [9.064, 4.28, 11.112], [6.732, 8.081, 6.422], [9.461, 9.481, 10.464], [4.309, 7.878, 10.144], [9.084, 9.594, 21.489], [5.585, 6.871, 21.688], [2.086, 8.345, 23.074], [2.498, 9.696, 14.706], [3.827, 1.95, 23.498], [10.831, 0.509, 21.968], [5.578, 4.342, 21.491], [10.832, 5.758, 21.975], [7.343, 8.296, 19.65], [5.587, 8.345, 23.078], [2.251, 5.436, 17.869], [2.453, 2.868, 17.532], [7.333, 0.507, 21.975], [3.89, 5.426, 19.846], [7.33, 1.947, 23.503], [7.416, 2.939, 19.45], [0.335, 9.64, 23.441], [2.083, 6.871, 21.686], [5.456, 5.468, 17.797], [9.104, 4.16, 19.208], [2.081, 1.621, 21.682], [8.029, 5.106, 17.629], [9.079, 3.094, 23.079], [1.888, 9.616, 19.4], [3.808, 10.55, 19.756], [4.32, 1.417, 15.928], [7.493, 1.394, 17.942], [5.714, 2.845, 17.582], [2.079, 3.093, 23.075], [7.338, 9.641, 23.451], [0.585, 8.379, 16.794], [4.778, 3.551, 14.35], [3.834, 7.201, 23.498], [10.374, 4.99, 17.278], [4.004, 2.82, 19.524], [5.696, 4.104, 19.364], [0.485, 2.987, 16.98], [7.049, 6.878, 18.203], [10.831, 1.946, 23.499], [3.832, 5.758, 21.973], [9.084, 6.872, 21.687], [3.875, 1.422, 17.913], [2.33, 4.01, 19.379], [9.082, 1.624, 21.686], [0.637, 6.801, 18.266], [0.346, 8.262, 19.676], [3.837, 9.643, 23.449], [0.336, 7.199, 23.502], [0.467, 3.166, 19.129], [9.127, 9.305, 19.406], [5.59, 9.592, 21.493], [5.583, 1.62, 21.689], [7.256, 5.521, 19.879], [9.086, 8.345, 23.076], [7.332, 5.756, 21.976], [10.703, 5.586, 19.844], [5.145, 7.924, 18.508], [3.832, 0.507, 21.972], [7.322, 4.389, 23.452], [2.089, 9.592, 21.488], [8.702, 10.162, 17.574], [5.579, 3.095, 23.077], [9.1, 7.5, 18.05], [10.757, 0.239, 19.803], [5.732, 9.559, 19.463], [9.073, 4.344, 21.494], [7.336, 7.197, 23.503], [2.079, 4.342, 21.492], [8.992, 8.452, 16.178], [10.824, 4.389, 23.448], [3.828, 4.392, 23.449], [7.426, 0.312, 19.798], [5.399, 5.794, 14.876], [7.153, 4.272, 15.294], [9.203, 1.427, 14.721], [9.168, 6.632, 15.179], [7.172, 1.45, 15.726], [5.757, 2.708, 15.619], [1.215, 10.024, 15.834], [4.999, 9.26, 16.02], [5.668, 0.236, 17.866], [3.828, 6.598, 17.817], [3.924, 7.062, 16.106], [10.022, 3.644, 15.176], [0.892, 1.426, 15.72], [7.051, 7.928, 16.438], [9.089, 2.588, 17.573], [9.954, 9.731, 14.942], [2.826, 2.216, 14.488], [2.323, 10.513, 17.574], [8.837, 4.931, 15.846], [2.512, 7.83, 18.619]]}, "run_times": ["melt and quench of 2 cells with the learned potential PET-MAD, 64 runs (164 atoms): 2,143 to 8,063 s each on 4 vCPUs (AMD EPYC, Intel Xeon).", "r²SCAN relaxation, 127 runs (164 atoms): 98 to 1,112 s each on 16 vCPUs (AMD EPYC, Intel Xeon).", "HSE06 single point, 3 runs (164 atoms): 463 to 929 s each on 16 vCPUs (AMD EPYC, Intel Xeon)."]}